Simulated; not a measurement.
{"formula": "SnSi2S6", "space_group": "C2/c", "property": "band gap under pressure", "method": {"name": "r²SCAN, from cells of slightly less and more volume with the shape and atoms relaxed, at 0 K", "program": "dft", "known_error": "In our tests of r²SCAN on nine mostly stiff crystals without moments, the gap's dE/d ln V was on average 1.0 eV from the measured one and its dE/dP 7 meV per GPa, though a soft crystal's error per GPa can be many times that."}, "notes": ["The slopes leave out spin–orbit coupling, which can change them.", "The remaining notes are on the crystal's structure and ground state.", "The gap in r²SCAN is typically 20 to 30% too narrow, by our tests."], "caution": "Some of these results are doubtful; see the notes after them.", "values": {"gap_slope_with_pressure_meV_per_GPa": 14.5, "gap_slope_with_log_volume_eV": -0.37, "least_direct_gap_slope_with_log_volume_eV": null, "hydrostatic_bulk_modulus_GPa": 25.4}, "structure": {"cell": {"a": 12.803, "b": 12.849, "c": 5.873, "beta": 116.48}, "sites": [["Sn", "4e", 0, 0.2083, 0.25], ["Si", "8f", 0.2139, 0.4216, 0.3216], ["S", "8f", 0.1083, 0.0889, 0.6005], ["S", "8f", 0.1281, 0.2883, 0.1004], ["S", "8f", 0.1582, 0.4342, 0.6126]], "relaxed_in": "r²SCAN", "starting_structure": "a calculated one from the Alexandria database"}, "ground_state": {"method": "r²SCAN", "program": "dft", "energy_above_hull_meV_per_atom": 71, "band_gap_eV": 2.03, "band_gap_with_spin_orbit_eV": 2.04, "magnetic_order": "none"}, "notes_on_the_results": {"notes": ["With 2% less and more volume (steps of 0.02 in ln V), and the shape and atoms relaxed, the pressure changes by +0.53 and −0.49 GPa, which is a bulk modulus of 25.4 GPa. Each 1% of volume changes a by 0.29%, b by 0.44% and c by 0.34%, and the angles too.", "The r²SCAN gap changes by +6 meV when squeezed and by −9 meV when stretched, so dE/d ln V is −0.37 eV and dE/dP is 14.5 meV per GPa.", "The least direct gap changes by 0 meV when squeezed and by −25 meV when stretched. Those make no single slope. The squeezed side alone gives a dE/d ln V of 0.02 eV and the stretched side −1.26, and neither counts as a result.", "A slope of under 1 eV in the volume is within the method's error, so even its sign is unsure."]}, "run_times": {"this_property": ["r²SCAN relaxation in a fixed cell, 9 runs (18 atoms, 90 k-points): from 11 s (3 steps) to 34 s (6 steps) on 16 vCPUs, summing to 3.1 min.", "r²SCAN single point with band energies, 3 runs (18 atoms, 24 k-points, bands at 52 k-points): 9 to 16 s each on 16 vCPUs (Intel Xeon), summing to 35 s.", "Together these used 59 vCPU-minutes."]}}